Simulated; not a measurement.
{"material": "amorphous SiO₂/largely crystalline HfO₂ with an oxide layer of Y, at 10.9×10¹⁴ cations/cm²", "family": "thinner and thicker dipole layers between amorphous silica and largely crystalline hafnia", "design": {"dopant": "Y", "codopant": null, "share": 50, "cations": 12}, "added_cations_1e14_per_cm2": {"Y": 10.88}, "method": "Learned potentials made this structure. NEP89 quenched the two films, and PET-MAD relaxed them, and then, with every mass set to 25 u, melted the middle of the stack at 5000 K, held it at 3200 K for 4.5 ps, cooled it to 1400 K in 9 ps and then to 100 K, and relaxed it. r²SCAN at 500 eV (PAW, Γ point, dipole correction) then relaxed it for up to 12 steps, towards 0.12 eV/Å. Atoms tagged 0 stayed where the potentials put them, and those tagged 2 moved as one body. The undoped stacks' and crystalline oxides' values were calculated beforehand in the DFT code, with the same PAW files. A threshold shift is the vacuum step of a blank, which is the same stack with a layer of HfO₂, less this stack's. The blank's layer has as many cations as this one. What HSE06 adds to the blank is taken from a blank with eight. No cell was tested for whether bonds still join the silica to the hafnia.", "check_against_measurements": "At this dose the method failed its check. With La, Al and Y, mean shifts from the blank were 0.37 V off, where predicting no shift gives 0.29, though the three came out in the measured order. From the stack with no layer, which wasn't the check's zero, they were 0.20 V off. The measured values were interpolated or scaled from other doses, and the other elements and quantities are unchecked at this one. Measured with Y alone, in other stacks: −0.14 V for 0.1 nm of its oxide, and −0.22 V for 0.7 nm (Zheng et al., IEEE Transactions on Electron Devices, 2022).", "limits": "There is no silicon channel, gate metal or fixed charge, and the layer was put at the interface by hand. The potentials have no explicit long-range electrostatics. PET-MAD's energies favour large dipoles more than r²SCAN's do, so it probably exaggerates differences between layers. The slab's free faces can set its gap. The melt's height is fixed by an assumed volume for each oxide, which the added thickness mostly repeats.", "note": "This is one small glass. Its step scatters from glass to glass by 0.6 to 1.2 V, depending on the layer, so only the mean of many is a prediction. A state's shares are as the DFT code divides it among the atoms, and another division would give other shares.", "zero_of_the_shifts": "The blank only adds HfO₂ to HfO₂, which should shift nothing, yet its vacuum step lies 0.41 ± 0.05 V from that of the stack with no layer, for an unknown cause. So the zero of these shifts is unsure by about that much, and those from the blank were mostly more negative than the measured ones.", "threshold_shift_of_all_cells_V": {"mean": -0.667, "standard_error": 0.079, "cells": 128, "mean_from_the_stack_with_no_layer": -0.257}, "r2SCAN": {"vacuum_step_hafnia_less_silica_eV": -0.484, "slab_gap_eV": 4.318, "highest_filled_state_shares": {"Si": 0.0, "O": 0.95, "Hf": 0.05, "Y": 0.0}, "lowest_empty_state_shares": {"Si": 0.05, "O": 0.59, "Hf": 0.08, "Y": 0.28}, "threshold_shift_V": -1.277, "largest_force_left_eV_per_angstrom": 0.873, "dopants": {"Y": {"effective_coordination_number": 5.46, "oxygen_bond_angstrom": 2.284, "share_of_its_oxygens_on_Si": 0.41, "share_of_its_oxygens_on_Hf": 0.44}}, "Si_O_Si_bridges": 43, "oxygens_on_one_Si": 11, "O_O_bonds": 0}, "structure_from_the_learned_potentials": {"cell_angstrom": [10.5, 10.5, 30.0], "elements": "Si O O Si O O O O O O O O O O Si O O O O Si O Si O Si O O O Si O O Si O Si Si O O O O O Si O O Si Si Si Si Si O O O O O O Si Si O O O Si Si Si Si O O O O O O Si Si O O O O Hf O O Hf Hf O O Hf O O O O O Hf Hf O O Hf Hf O O Hf O O O O O Hf O O O Hf Hf Hf O O Hf O O O Hf O O O O O O O O Hf O Hf Hf Hf Hf O O O O O O O O Hf Hf Hf Hf O O O O O Y O O O Y O Y O O O Y O O Y O Y O Y Y O Y O O O Y Y Y O", "tags": "100111110011010010000000101011011001100100010100000110010011110011111001221221222221111112221121211121212221121212221122112211212111221212221111111111111111111111111111111111", "positions_angstrom": [[5.255, 5.049, 9.736], [6.033, 1.217, 6.178], [3.886, 8.082, 8.494], [5.562, 6.615, 12.42], [0.854, 1.134, 12.343], [10.438, 6.629, 11.527], [10.146, 0.322, 9.875], [6.43, 3.975, 10.071], [4.447, 2.524, 7.905], [1.002, 2.716, 5.142], [1.411, 3.974, 11.302], [7.764, 2.029, 11.1], [8.086, 0.843, 7.864], [1.546, 7.834, 9.693], [3.244, 1.565, 8.435], [6.092, 9.52, 7.711], [10.378, 4.673, 13.02], [9.304, 9.105, 7.913], [6.905, 5.936, 5.907], [1.547, 9.244, 5.745], [5.449, 5.414, 8.157], [9.769, 4.477, 8.374], [0.288, 3.91, 7.274], [2.596, 6.413, 5.868], [5.408, 8.246, 12.593], [10.462, 9.365, 5.466], [7.754, 10.013, 10.031], [6.982, 0.121, 6.881], [4.59, 5.913, 13.53], [3.786, 4.441, 10.046], [2.14, 1.703, 5.756], [8.821, 4.296, 11.317], [5.989, 1.028, 16.343], [4.805, 9.402, 8.682], [7.857, 9.764, 5.812], [8.781, 3.279, 8.927], [2.342, 7.324, 12.294], [8.753, 5.523, 7.684], [1.642, 5.239, 5.27], [2.89, 3.367, 10.87], [5.622, 3.816, 6.006], [9.032, 7.354, 5.85], [8.516, 5.862, 6.12], [7.648, 0.425, 11.364], [4.952, 2.414, 6.354], [10.44, 0.126, 11.51], [9.152, 8.893, 6.278], [4.192, 6.049, 5.849], [2.104, 0.169, 5.204], [2.278, 7.878, 5.163], [9.487, 4.816, 5.259], [2.788, 2.042, 9.908], [0.594, 9.151, 11.797], [5.515, 5.344, 6.522], [2.284, 7.912, 8.246], [6.269, 0.221, 12.155], [2.138, 6.531, 7.423], [2.01, 1.713, 7.392], [8.9, 10.339, 8.897], [1.186, 7.698, 11.272], [10.473, 4.916, 11.303], [7.914, 3.42, 10.265], [3.814, 0.082, 8.272], [1.738, 9.137, 7.349], [0.029, 5.085, 9.631], [8.959, 0.103, 12.257], [5.435, 6.254, 10.831], [3.451, 2.983, 12.33], [5.022, 9.652, 11.879], [0.465, 4.179, 5.684], [3.65, 2.209, 5.407], [5.055, 9.484, 10.274], [7.458, 10.045, 24.792], [2.21, 3.034, 24.809], [10.463, 6.384, 19.393], [2.21, 10.039, 24.797], [4.653, 6.531, 24.858], [2.518, 8.267, 20.618], [6.082, 3.034, 23.318], [9.897, 3.038, 24.855], [7.457, 3.042, 24.785], [0.837, 10.04, 23.326], [9.899, 6.541, 24.849], [1.211, 4.768, 19.21], [9.67, 9.622, 17.692], [1.126, 10.078, 21.214], [3.8, 1.403, 18.986], [5.115, 3.002, 19.538], [7.697, 4.811, 20.639], [2.21, 6.541, 24.808], [4.654, 3.029, 24.853], [0.839, 3.041, 23.334], [2.517, 4.768, 20.734], [9.177, 4.705, 19.122], [10.223, 4.789, 23.04], [5.058, 10.053, 19.361], [2.246, 8.287, 22.846], [6.374, 8.376, 19.105], [6.287, 10.046, 21.159], [8.462, 4.992, 14.998], [7.494, 8.289, 22.841], [10.002, 8.323, 16.167], [10.221, 8.29, 23.034], [1.105, 3.01, 21.159], [2.249, 4.792, 22.853], [8.752, 8.29, 24.423], [3.502, 1.282, 24.431], [7.751, 1.303, 20.681], [6.38, 6.514, 21.188], [7.496, 4.797, 22.836], [2.524, 1.276, 20.721], [4.653, 10.032, 24.856], [1.121, 6.466, 21.192], [9.899, 10.04, 24.848], [8.749, 1.289, 24.42], [7.493, 1.29, 22.834], [4.954, 2.323, 16.344], [8.827, 6.787, 20.48], [10.222, 1.292, 23.036], [4.966, 1.282, 23.034], [3.622, 10.055, 20.878], [6.343, 1.349, 19.267], [4.971, 4.786, 23.043], [3.502, 8.281, 24.431], [6.363, 3.069, 21.205], [7.459, 8.259, 20.761], [8.749, 4.789, 24.423], [10.393, 10.13, 19.514], [6.084, 10.035, 23.323], [8.844, 3.038, 20.95], [1.178, 1.221, 19.206], [3.763, 8.469, 18.936], [2.246, 1.294, 22.846], [4.97, 8.283, 23.04], [6.341, 4.669, 19.163], [7.459, 6.54, 24.802], [2.033, 4.426, 15.369], [0.84, 6.54, 23.331], [6.088, 6.536, 23.328], [3.505, 4.782, 24.436], [10.356, 3.041, 19.491], [9.167, 1.38, 19.065], [0.372, 2.954, 17.387], [3.586, 6.44, 20.53], [3.809, 10.394, 12.591], [3.676, 3.068, 20.984], [8.506, 3.274, 13.54], [5.438, 10.274, 17.29], [5.362, 6.614, 16.499], [0.905, 8.289, 19.35], [2.556, 6.527, 14.321], [10.054, 2.585, 14.818], [5.203, 8.681, 15.744], [0.427, 6.963, 14.83], [2.669, 1.548, 14.78], [8.376, 8.043, 15.165], [4.727, 1.799, 13.751], [8.797, 9.901, 20.694], [3.762, 4.221, 18.531], [10.424, 4.752, 16.16], [0.275, 10.005, 15.318], [9.634, 1.175, 16.59], [5.722, 0.225, 14.906], [9.093, 6.678, 13.595], [2.0, 10.082, 13.987], [3.193, 8.493, 15.026], [2.848, 2.824, 17.055], [6.37, 3.267, 13.913], [10.273, 6.651, 17.389], [7.008, 6.22, 13.039], [6.225, 5.153, 15.026], [5.052, 6.525, 18.817], [1.426, 2.98, 13.594], [7.538, 1.442, 16.408]]}, "structure_after_r2SCAN": {"cell_angstrom": [10.5, 10.5, 30.0], "elements": "Si O O Si O O O O O O O O O O Si O O O O Si O Si O Si O O O Si O O Si O Si Si O O O O O Si O O Si Si Si Si Si O O O O O O Si Si O O O Si Si Si Si O O O O O O Si Si O O O O Hf O O Hf Hf O O Hf O O O O O Hf Hf O O Hf Hf O O Hf O O O O O Hf O O O Hf Hf Hf O O Hf O O O Hf O O O O O O O O Hf O Hf Hf Hf Hf O O O O O O O O Hf Hf Hf Hf O O O O O Y O O O Y O Y O O O Y O O Y O Y O Y Y O Y O O O Y Y Y O", "tags": "100111110011010010000000101011011001100100010100000110010011110011111001221221222221111112221121211121212221121212221122112211212111221212221111111111111111111111111111111111", "positions_angstrom": [[5.304, 5.138, 9.732], [6.033, 1.217, 6.178], [3.886, 8.082, 8.494], [5.609, 6.606, 12.317], [1.157, 0.948, 12.203], [10.575, 6.488, 11.536], [10.223, 0.498, 9.742], [6.584, 4.259, 10.133], [4.447, 2.524, 7.905], [1.002, 2.716, 5.142], [1.54, 3.93, 11.247], [7.338, 1.927, 10.551], [8.086, 0.843, 7.864], [1.518, 7.841, 9.673], [3.244, 1.565, 8.435], [6.092, 9.52, 7.711], [10.465, 4.497, 12.97], [9.304, 9.105, 7.913], [6.905, 5.936, 5.907], [1.547, 9.244, 5.745], [5.449, 5.414, 8.157], [9.769, 4.477, 8.374], [0.288, 3.91, 7.274], [2.596, 6.413, 5.868], [5.5, 8.224, 12.617], [10.462, 9.365, 5.466], [7.987, 9.882, 10.077], [6.982, 0.121, 6.881], [4.606, 5.836, 13.325], [3.886, 4.43, 10.024], [2.14, 1.703, 5.756], [8.964, 3.914, 11.308], [6.474, 0.877, 15.905], [4.805, 9.402, 8.682], [7.857, 9.764, 5.812], [8.753, 3.286, 8.825], [2.245, 7.825, 12.295], [8.753, 5.523, 7.684], [1.642, 5.239, 5.27], [3.009, 3.344, 10.829], [5.622, 3.816, 6.006], [9.032, 7.354, 5.85], [8.516, 5.862, 6.12], [7.69, 0.5, 11.207], [4.952, 2.414, 6.354], [10.504, 0.225, 11.375], [9.152, 8.893, 6.278], [4.192, 6.049, 5.849], [2.104, 0.169, 5.204], [2.278, 7.878, 5.163], [9.487, 4.816, 5.259], [2.823, 2.02, 9.902], [0.085, 9.086, 11.524], [5.515, 5.344, 6.522], [2.284, 7.912, 8.246], [6.444, 0.114, 12.098], [2.138, 6.531, 7.423], [2.01, 1.713, 7.392], [8.974, 10.371, 8.862], [1.053, 7.789, 11.231], [10.565, 4.759, 11.291], [7.903, 3.383, 10.176], [3.814, 0.082, 8.272], [1.738, 9.137, 7.349], [0.033, 5.02, 9.642], [9.06, 0.771, 12.117], [5.38, 6.426, 10.72], [3.614, 2.945, 12.253], [5.174, 9.609, 11.828], [0.465, 4.179, 5.684], [3.65, 2.209, 5.407], [5.185, 9.43, 10.235], [8.268, 9.855, 24.3], [3.02, 2.844, 24.318], [11.224, 6.247, 18.951], [3.021, 9.849, 24.306], [5.464, 6.341, 24.367], [3.291, 8.082, 20.15], [6.893, 2.844, 22.826], [10.708, 2.848, 24.364], [8.268, 2.851, 24.294], [1.648, 9.849, 22.834], [10.71, 6.351, 24.358], [1.899, 4.598, 18.732], [10.146, 9.424, 17.43], [1.928, 9.908, 20.723], [4.562, 1.185, 18.558], [5.87, 2.807, 19.063], [8.436, 4.63, 20.136], [3.02, 6.351, 24.316], [5.464, 2.839, 24.362], [1.65, 2.85, 22.843], [3.32, 4.549, 20.193], [9.89, 4.502, 18.537], [11.033, 4.599, 22.548], [5.85, 9.851, 18.934], [3.057, 8.097, 22.354], [7.16, 8.188, 18.648], [7.097, 9.868, 20.676], [8.567, 4.75, 14.863], [8.305, 8.098, 22.349], [10.133, 8.187, 15.841], [11.031, 8.1, 22.542], [1.915, 2.818, 20.669], [3.06, 4.601, 22.361], [9.563, 8.099, 23.931], [4.312, 1.092, 23.939], [8.506, 1.121, 20.226], [7.159, 6.324, 20.675], [8.306, 4.607, 22.345], [3.322, 1.075, 20.271], [5.463, 9.841, 24.364], [1.912, 6.299, 20.7], [10.71, 9.849, 24.357], [9.56, 1.099, 23.928], [8.303, 1.1, 22.342], [5.44, 2.16, 16.074], [9.6, 6.556, 20.038], [11.032, 1.102, 22.544], [5.777, 1.092, 22.543], [4.423, 9.858, 20.449], [7.13, 1.164, 18.785], [5.782, 4.595, 22.551], [4.312, 8.091, 23.94], [7.145, 2.883, 20.698], [8.275, 8.078, 20.281], [9.56, 4.599, 23.931], [11.168, 9.953, 19.079], [6.894, 9.845, 22.832], [9.608, 2.897, 20.496], [1.992, 1.058, 18.672], [4.522, 8.306, 18.473], [3.056, 1.104, 22.354], [5.78, 8.093, 22.549], [7.08, 4.459, 18.65], [8.27, 6.35, 24.31], [2.167, 4.49, 15.059], [1.651, 6.35, 22.839], [6.899, 6.345, 22.837], [4.315, 4.592, 23.944], [11.086, 2.882, 19.084], [9.924, 1.196, 18.675], [0.949, 2.716, 17.029], [4.346, 6.266, 20.089], [3.956, 10.405, 12.448], [4.484, 2.844, 20.569], [8.672, 2.895, 13.553], [6.196, 10.09, 16.898], [5.694, 6.441, 16.186], [1.669, 8.123, 18.865], [2.651, 6.52, 14.188], [10.389, 2.475, 14.717], [5.607, 8.501, 15.412], [0.523, 6.985, 14.456], [2.931, 1.483, 14.757], [8.418, 7.866, 14.991], [4.894, 1.711, 13.581], [9.608, 9.71, 20.282], [4.378, 4.029, 18.284], [10.635, 4.532, 16.053], [0.409, 9.869, 14.979], [10.059, 0.985, 16.32], [5.953, 0.075, 14.57], [9.154, 6.42, 13.46], [2.239, 9.894, 13.803], [3.471, 8.402, 14.905], [3.268, 2.395, 16.919], [6.529, 3.119, 13.577], [10.753, 6.585, 17.015], [7.051, 6.147, 12.87], [6.363, 4.939, 14.767], [5.806, 6.357, 18.433], [1.654, 2.926, 13.52], [8.0, 1.39, 15.699]]}, "run_times": ["melt and quench of 2 cells with the learned potential PET-MAD, 64 runs (174 atoms): 2,222 to 5,512 s each on 4 vCPUs (AMD EPYC, Intel Xeon).", "r²SCAN relaxation, 128 runs (174 atoms): 111 to 937 s each on 16 vCPUs (AMD EPYC, Intel Xeon).", "HSE06 single point, 4 runs (174 atoms): 446 to 554 s each on 16 vCPUs (AMD EPYC)."]}